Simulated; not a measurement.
{"series": "On GaF₃(01-12) at its sixfold site, one Ga atom takes 3 of an anionic ligand in exchange for the surface's halide", "what_changes": "the ligand", "about": "These values are gathered from the members' own records, and the series may have further members that aren't given here. A pair of members is compared in the methods that have both. The methods disagree on it if two put it in opposite orders, each by more than any stated margin, and it's otherwise too close to tell if one is within that margin. Signs are counted likewise. A percentage is null where the mean size is within the margin. Agreement between methods doesn't show that they're right.", "quantities": [{"quantity": "the energy to take up the last ligand from its acid, in eV", "methods_and_checks": ["A model of a step in thermal atomic layer etching. Materials and reagents are varied systematically, so this pair needn't be a known or workable etch. Each value is the energy of its equation's right side less the left, so a large positive one is a very unfavourable step. What isn't in square brackets is a gas. Each gas is the one written molecule, though some would condense or form dimers, as those of Al and Ga do strongly. Plane-wave PAW DFT, with no zero-point terms. Learned potentials proposed the structures, r²SCAN+rVV10 converged them, and any other method is a single point on those. RPBE has no dispersion term, so can put a state that dispersion binds, as it does a large adsorbed molecule, far too high. This sort missed our check against the temperatures at which chlorosilanes and TiCl₄ begin to etch fluoride powders, which tests only an order. Over 17 cases, the energy of an atom's whole removal from one flat face in r²SCAN+rVV10 put 28 of 38 like pairs (74%) in the measured order, where the mark was 75% and chance gives 50%. Those cases rest on seven slabs, and no other ligand or sort of surface was tested. With two or more ligands on the atom, one search alone can miss a far lower form. "], "members": [{"member": "Br", "note": "[Ga with 2 Br] + HBr → [Ga with 3 Br] + HF. By a learned potential, the surface with 3 Br on its Ga atom and 3 F fewer is metastable by about 1.0 eV.", "r²SCAN+rVV10": 0.72, "HSE06-D3(BJ)": 0.58, "rev-vdW-DF2": 0.53, "RPBE": 0.63, "ωB97M-V": 0.71}, {"member": "CH₃", "note": "[Ga with 2 CH₃] + CH₄ → [Ga with 3 CH₃] + HF. By a learned potential, the surface with 2 CH₃ on its Ga atom and 2 F fewer is metastable by about 2.2 eV.", "r²SCAN+rVV10": 1.66, "HSE06-D3(BJ)": 1.48, "rev-vdW-DF2": 1.49, "ωB97M-V": 1.68}, {"member": "Cl", "note": "[Ga with 2 Cl] + HCl → [Ga with 3 Cl] + HF. By a learned potential, the surface with 3 Cl on its Ga atom and 3 F fewer is metastable by about 0.8 eV.", "r²SCAN+rVV10": 0.62, "HSE06-D3(BJ)": 0.45, "rev-vdW-DF2": 0.5, "RPBE": 0.66, "ωB97M-V": 0.56}, {"member": "C₂H₅", "note": "No reliable value was found."}, {"member": "HCOO", "note": "[Ga with 2 HCOO] + HCOOH → [Ga with 3 HCOO] + HF. By a learned potential, the surface with 3 HCOO on its Ga atom and 3 F fewer is metastable by about 1.0 eV.", "r²SCAN+rVV10": -0.02, "HSE06-D3(BJ)": 0.1, "rev-vdW-DF2": 0.09, "RPBE": 0.7, "ωB97M-V": -0.01}, {"member": "Me₂amd", "note": "[Ga with 2 Me₂amd] + H(Me₂amd) → [Ga with 3 Me₂amd] + HF. With 3 Me₂amd, the Ga atom has moved 2.9 Å from its site, and is already partly removed. Me₂amd is N,N'-dimethylacetamidinate. By a learned potential, the surface with 2 Me₂amd on its Ga atom and 2 F fewer is metastable by about 1.7 eV.", "r²SCAN+rVV10": 0.56, "HSE06-D3(BJ)": 0.47, "rev-vdW-DF2": 0.47, "RPBE": 1.52, "ωB97M-V": 0.47}, {"member": "NMe₂", "note": "[Ga with 2 NMe₂] + HNMe₂ → [Ga with 3 NMe₂] + HF. With 2 NMe₂, the Ga atom has moved 3.2 Å from its site, and is already partly removed. With 3 NMe₂, the Ga atom has moved 3.3 Å from its site, and is already partly removed. NMe₂ is dimethylamide. By a learned potential, the surface with 2 NMe₂ on its Ga atom and 2 F fewer is metastable by about 1.8 eV.", "r²SCAN+rVV10": 0.3, "HSE06-D3(BJ)": 0.29, "rev-vdW-DF2": 0.31, "RPBE": 1.29, "ωB97M-V": 0.23}, {"member": "OCH₃", "note": "[Ga with 2 OCH₃] + CH₃OH → [Ga with 3 OCH₃] + HF. By a learned potential, the surface with 3 OCH₃ on its Ga atom and 3 F fewer is metastable by about 0.5 eV.", "r²SCAN+rVV10": 0.36, "HSE06-D3(BJ)": 0.42, "rev-vdW-DF2": 0.34, "RPBE": 0.83, "ωB97M-V": 0.32}, {"member": "acac", "note": "[Ga with 2 acac] + Hacac → [Ga with 3 acac] + HF. With 3 acac, the Ga atom has moved 2.1 Å from its site, and is already partly removed. acac is acetylacetonate. By a learned potential, the surface with 3 acac on its Ga atom and 3 F fewer is metastable by about 2.1 eV. Its own record lists a doubt.", "r²SCAN+rVV10": 1.12, "HSE06-D3(BJ)": 0.9, "rev-vdW-DF2": 1.06, "RPBE": 1.37, "ωB97M-V": 0.99}, {"member": "hfac", "note": "[Ga with 2 hfac] + Hhfac → [Ga with 3 hfac] + HF. With 3 hfac, the Ga atom has moved 2.1 Å from its site, and is already partly removed. hfac is hexafluoroacetylacetonate. By a learned potential, the surface with 3 hfac on its Ga atom and 3 F fewer is metastable by about 1.4 eV. Its own record lists a doubt.", "r²SCAN+rVV10": 1.02, "HSE06-D3(BJ)": 0.98, "rev-vdW-DF2": 1.09, "ωB97M-V": 0.86}]}, {"quantity": "the energy for the atom to leave with its ligands, in eV", "methods_and_checks": ["A model of a step in thermal atomic layer etching. Materials and reagents are varied systematically, so this pair needn't be a known or workable etch. Each value is the energy of its equation's right side less the left, so a large positive one is a very unfavourable step. What isn't in square brackets is a gas. Each gas is the one written molecule, though some would condense or form dimers, as those of Al and Ga do strongly. Plane-wave PAW DFT, with no zero-point terms. Learned potentials proposed the structures, r²SCAN+rVV10 converged them, and any other method is a single point on those. RPBE has no dispersion term, so can put a state that dispersion binds, as it does a large adsorbed molecule, far too high. This sort missed our check against the temperatures at which chlorosilanes and TiCl₄ begin to etch fluoride powders, which tests only an order. Over 17 cases, the energy of an atom's whole removal from one flat face in r²SCAN+rVV10 put 28 of 38 like pairs (74%) in the measured order, where the mark was 75% and chance gives 50%. Those cases rest on seven slabs, and no other ligand or sort of surface was tested. With two or more ligands on the atom, one search alone can miss a far lower form. "], "members": [{"member": "Br", "note": "[Ga with 3 Br] → [vacancy] + GaBr₃. By a learned potential, the surface with 3 Br on its Ga atom and 3 F fewer is metastable by about 1.0 eV. In r²SCAN+rVV10 the vacancy can heal by 1.0 eV.", "r²SCAN+rVV10": 2.72, "HSE06-D3(BJ)": 2.26, "rev-vdW-DF2": 1.97, "RPBE": -0.25, "ωB97M-V": 2.44}, {"member": "CH₃", "note": "[Ga with 3 CH₃] → [vacancy] + Ga(CH₃)₃. By a learned potential, the surface with 3 CH₃ on its Ga atom and 3 F fewer is metastable by about 2.1 eV. In r²SCAN+rVV10 the vacancy can heal by 1.0 eV.", "r²SCAN+rVV10": 3.25, "HSE06-D3(BJ)": 2.95, "rev-vdW-DF2": 2.7, "RPBE": 0.94, "ωB97M-V": 2.92}, {"member": "Cl", "note": "[Ga with 3 Cl] → [vacancy] + GaCl₃. By a learned potential, the surface with 3 Cl on its Ga atom and 3 F fewer is metastable by about 0.8 eV. In r²SCAN+rVV10 the vacancy can heal by 1.0 eV.", "r²SCAN+rVV10": 2.94, "rev-vdW-DF2": 2.11, "RPBE": -0.06, "ωB97M-V": 2.71}, {"member": "C₂H₅", "note": "No reliable value was found."}, {"member": "HCOO", "note": "[Ga with 3 HCOO] → [vacancy] + Ga(HCOO)₃. By a learned potential, the surface with 3 HCOO on its Ga atom and 3 F fewer is metastable by about 1.0 eV. In r²SCAN+rVV10 the vacancy can heal by 1.0 eV.", "r²SCAN+rVV10": 5.55, "HSE06-D3(BJ)": 4.8, "rev-vdW-DF2": 4.29, "RPBE": 1.45, "ωB97M-V": 5.35}, {"member": "Me₂amd", "note": "[Ga with 3 Me₂amd] → [vacancy] + Ga(Me₂amd)₃. With 3 Me₂amd, the Ga atom has moved 2.9 Å from its site, and is already partly removed. By a learned potential, the surface with 3 Me₂amd on its Ga atom and 3 F fewer is metastable by about 1.5 eV. In r²SCAN+rVV10 the vacancy can heal by 1.0 eV.", "r²SCAN+rVV10": 5.34, "HSE06-D3(BJ)": 4.57, "rev-vdW-DF2": 4.25, "RPBE": -0.19, "ωB97M-V": 5.33}, {"member": "NMe₂", "note": "[Ga with 3 NMe₂] → [vacancy] + Ga(NMe₂)₃. With 3 NMe₂, the Ga atom has moved 3.3 Å from its site, and is already partly removed. By a learned potential, the surface with 3 NMe₂ on its Ga atom and 3 F fewer is metastable by about 0.7 eV. In r²SCAN+rVV10 the vacancy can heal by 1.0 eV.", "r²SCAN+rVV10": 5.35, "HSE06-D3(BJ)": 4.83, "rev-vdW-DF2": 4.55, "RPBE": 1.51, "ωB97M-V": 5.23}, {"member": "OCH₃", "note": "[Ga with 3 OCH₃] → [vacancy] + Ga(OCH₃)₃. By a learned potential, the surface with 3 OCH₃ on its Ga atom and 3 F fewer is metastable by about 0.5 eV. In r²SCAN+rVV10 the vacancy can heal by 1.0 eV.", "r²SCAN+rVV10": 5.37, "HSE06-D3(BJ)": 4.74, "rev-vdW-DF2": 4.34, "RPBE": 1.77, "ωB97M-V": 5.23}, {"member": "acac", "note": "[Ga with 3 acac] → [vacancy] + Ga(acac)₃. With 3 acac, the Ga atom has moved 2.1 Å from its site, and is already partly removed. By a learned potential, the surface with 3 acac on its Ga atom and 3 F fewer is metastable by about 2.1 eV. In r²SCAN+rVV10 the vacancy can heal by 1.0 eV. Its own record lists a doubt.", "r²SCAN+rVV10": 3.97, "HSE06-D3(BJ)": 3.46, "rev-vdW-DF2": 2.86, "RPBE": -0.65, "ωB97M-V": 3.92}, {"member": "hfac", "note": "[Ga with 3 hfac] → [vacancy] + Ga(hfac)₃. With 3 hfac, the Ga atom has moved 2.1 Å from its site, and is already partly removed. By a learned potential, the surface with 3 hfac on its Ga atom and 3 F fewer is metastable by about 1.4 eV. In r²SCAN+rVV10 the vacancy can heal by 1.0 eV. Its own record lists a doubt.", "r²SCAN+rVV10": 3.11, "HSE06-D3(BJ)": 2.0, "rev-vdW-DF2": 1.64, "ωB97M-V": 2.92}]}, {"quantity": "the energy of the whole removal from this site, in eV", "methods_and_checks": ["A model of a step in thermal atomic layer etching. Materials and reagents are varied systematically, so this pair needn't be a known or workable etch. Each value is the energy of its equation's right side less the left, so a large positive one is a very unfavourable step. What isn't in square brackets is a gas. Each gas is the one written molecule, though some would condense or form dimers, as those of Al and Ga do strongly. Plane-wave PAW DFT, with no zero-point terms. Learned potentials proposed the structures, r²SCAN+rVV10 converged them, and any other method is a single point on those. RPBE has no dispersion term, so can put a state that dispersion binds, as it does a large adsorbed molecule, far too high. This sort missed our check against the temperatures at which chlorosilanes and TiCl₄ begin to etch fluoride powders, which tests only an order. Over 17 cases, the energy of an atom's whole removal from one flat face in r²SCAN+rVV10 put 28 of 38 like pairs (74%) in the measured order, where the mark was 75% and chance gives 50%. Those cases rest on seven slabs, and no other ligand or sort of surface was tested. With two or more ligands on the atom, one search alone can miss a far lower form. "], "members": [{"member": "Br", "note": "[surface] + 3 HBr → [vacancy] + GaBr₃ + 3 HF. In r²SCAN+rVV10 the vacancy can heal by 1.0 eV.", "r²SCAN+rVV10": 3.1, "HSE06-D3(BJ)": 2.29, "rev-vdW-DF2": 2.1, "RPBE": 0.55, "ωB97M-V": 2.8}, {"member": "CH₃", "note": "[surface] + 3 CH₄ → [vacancy] + Ga(CH₃)₃ + 3 HF. In r²SCAN+rVV10 the vacancy can heal by 1.0 eV.", "r²SCAN+rVV10": 7.7, "HSE06-D3(BJ)": 6.8, "rev-vdW-DF2": 6.46, "RPBE": 4.93, "ωB97M-V": 7.2}, {"member": "Cl", "note": "[surface] + 3 HCl → [vacancy] + GaCl₃ + 3 HF. In r²SCAN+rVV10 the vacancy can heal by 1.0 eV.", "r²SCAN+rVV10": 3.52, "HSE06-D3(BJ)": 2.76, "rev-vdW-DF2": 2.51, "RPBE": 0.97, "ωB97M-V": 3.2}, {"member": "C₂H₅", "note": "[surface] + 3 C₂H₆ → [vacancy] + Ga(C₂H₅)₃ + 3 HF. In r²SCAN+rVV10 the vacancy can heal by 1.0 eV.", "r²SCAN+rVV10": 7.87, "HSE06-D3(BJ)": 7.0, "rev-vdW-DF2": 6.61, "RPBE": 5.22, "ωB97M-V": 7.39}, {"member": "HCOO", "note": "[surface] + 3 HCOOH → [vacancy] + Ga(HCOO)₃ + 3 HF. In r²SCAN+rVV10 the vacancy can heal by 1.0 eV.", "r²SCAN+rVV10": 3.94, "HSE06-D3(BJ)": 3.52, "rev-vdW-DF2": 3.1, "RPBE": 1.96, "ωB97M-V": 3.74}, {"member": "Me₂amd", "note": "[surface] + 3 H(Me₂amd) → [vacancy] + Ga(Me₂amd)₃ + 3 HF. In r²SCAN+rVV10 the vacancy can heal by 1.0 eV.", "r²SCAN+rVV10": 4.74, "HSE06-D3(BJ)": 4.07, "rev-vdW-DF2": 3.73, "RPBE": 2.88, "ωB97M-V": 4.5}, {"member": "NMe₂", "note": "[surface] + 3 HNMe₂ → [vacancy] + Ga(NMe₂)₃ + 3 HF. In r²SCAN+rVV10 the vacancy can heal by 1.0 eV.", "r²SCAN+rVV10": 6.17, "HSE06-D3(BJ)": 5.46, "rev-vdW-DF2": 5.0, "RPBE": 3.95, "ωB97M-V": 5.8}, {"member": "OCH₃", "note": "[surface] + 3 CH₃OH → [vacancy] + Ga(OCH₃)₃ + 3 HF. In r²SCAN+rVV10 the vacancy can heal by 1.0 eV.", "r²SCAN+rVV10": 5.48, "HSE06-D3(BJ)": 4.88, "rev-vdW-DF2": 4.36, "RPBE": 3.04, "ωB97M-V": 5.18}, {"member": "acac", "note": "[surface] + 3 Hacac → [vacancy] + Ga(acac)₃ + 3 HF. In r²SCAN+rVV10 the vacancy can heal by 1.0 eV. Its own record lists a doubt.", "r²SCAN+rVV10": 3.39, "HSE06-D3(BJ)": 2.95, "rev-vdW-DF2": 2.72, "RPBE": 1.9, "ωB97M-V": 3.01}, {"member": "hfac", "note": "[surface] + 3 Hhfac → [vacancy] + Ga(hfac)₃ + 3 HF. In r²SCAN+rVV10 the vacancy can heal by 1.0 eV. Its own record lists a doubt.", "r²SCAN+rVV10": 3.07, "HSE06-D3(BJ)": 2.68, "rev-vdW-DF2": 2.43, "RPBE": 1.69, "ωB97M-V": 2.79}], "agreement": {"margin": 0.03, "all methods but RPBE": {"on_each_member's_sign": {"agree": 10, "disagree": 0}, "on_each_pair's_order": {"agree": 43, "disagree": 1, "too_close_to_tell": 1}}, "all methods": {"on_each_member's_sign": {"agree": 10, "disagree": 0}, "on_each_pair's_order": {"agree": 42, "disagree": 2, "too_close_to_tell": 1}}, "HSE06-D3(BJ) against r²SCAN+rVV10": {"on_each_member's_sign": {"agree": 10, "disagree": 0}, "on_each_pair's_order": {"agree": 43, "disagree": 1, "too_close_to_tell": 1}, "mean_difference": -0.657, "mean_absolute_difference_as_percent_of_the_mean_size": 13.4, "mean_absolute_difference_in_changes_between_members_as_percent_of_their_mean_size": 10.5}, "rev-vdW-DF2 against r²SCAN+rVV10": {"on_each_member's_sign": {"agree": 10, "disagree": 0}, "on_each_pair's_order": {"agree": 43, "disagree": 1, "too_close_to_tell": 1}, "mean_difference": -0.996, "mean_absolute_difference_as_percent_of_the_mean_size": 20.3, "mean_absolute_difference_in_changes_between_members_as_percent_of_their_mean_size": 12.1}, "ωB97M-V against r²SCAN+rVV10": {"on_each_member's_sign": {"agree": 10, "disagree": 0}, "on_each_pair's_order": {"agree": 44, "disagree": 0, "too_close_to_tell": 1}, "mean_difference": -0.337, "mean_absolute_difference_as_percent_of_the_mean_size": 6.9, "mean_absolute_difference_in_changes_between_members_as_percent_of_their_mean_size": 5.3}, "RPBE against r²SCAN+rVV10": {"on_each_member's_sign": {"agree": 10, "disagree": 0}, "on_each_pair's_order": {"agree": 42, "disagree": 2, "too_close_to_tell": 1}, "mean_difference": -2.19, "mean_absolute_difference_as_percent_of_the_mean_size": 44.7, "mean_absolute_difference_in_changes_between_members_as_percent_of_their_mean_size": 27.1}}}, {"quantity": "the energy of the whole removal from the bulk crystal, in eV", "methods_and_checks": ["A model of a step in thermal atomic layer etching. Materials and reagents are varied systematically, so this pair needn't be a known or workable etch. Each value is the energy of its equation's right side less the left, so a large positive one is a very unfavourable step. What isn't in square brackets is a gas. Each gas is the one written molecule, though some would condense or form dimers, as those of Al and Ga do strongly. Plane-wave PAW DFT, with no zero-point terms. Learned potentials proposed the structures, r²SCAN+rVV10 converged them, and any other method is a single point on those. RPBE has no dispersion term, so can put a state that dispersion binds, as it does a large adsorbed molecule, far too high. This sort missed our check against the temperatures at which chlorosilanes and TiCl₄ begin to etch fluoride powders, which tests only an order. Over 17 cases, the energy of an atom's whole removal from one flat face in r²SCAN+rVV10 put 28 of 38 like pairs (74%) in the measured order, where the mark was 75% and chance gives 50%. Those cases rest on seven slabs, and no other ligand or sort of surface was tested. With two or more ligands on the atom, one search alone can miss a far lower form. "], "members": [{"member": "Br", "note": "[Ga's share of the crystal] + 3 HBr → GaBr₃ + 3 HF.", "r²SCAN+rVV10": 1.36, "HSE06-D3(BJ)": 0.72, "rev-vdW-DF2": 0.69, "RPBE": -0.37, "ωB97M-V": 1.16}, {"member": "CH₃", "note": "[Ga's share of the crystal] + 3 CH₄ → Ga(CH₃)₃ + 3 HF.", "r²SCAN+rVV10": 5.96, "HSE06-D3(BJ)": 5.22, "rev-vdW-DF2": 5.06, "RPBE": 4.01, "ωB97M-V": 5.56}, {"member": "Cl", "note": "[Ga's share of the crystal] + 3 HCl → GaCl₃ + 3 HF.", "r²SCAN+rVV10": 1.78, "HSE06-D3(BJ)": 1.19, "rev-vdW-DF2": 1.1, "RPBE": 0.06, "ωB97M-V": 1.57}, {"member": "C₂H₅", "note": "[Ga's share of the crystal] + 3 C₂H₆ → Ga(C₂H₅)₃ + 3 HF.", "r²SCAN+rVV10": 6.13, "HSE06-D3(BJ)": 5.42, "rev-vdW-DF2": 5.2, "RPBE": 4.3, "ωB97M-V": 5.75}, {"member": "HCOO", "note": "[Ga's share of the crystal] + 3 HCOOH → Ga(HCOO)₃ + 3 HF.", "r²SCAN+rVV10": 2.2, "HSE06-D3(BJ)": 1.94, "rev-vdW-DF2": 1.69, "RPBE": 1.04, "ωB97M-V": 2.1}, {"member": "Me₂amd", "note": "[Ga's share of the crystal] + 3 H(Me₂amd) → Ga(Me₂amd)₃ + 3 HF.", "r²SCAN+rVV10": 3.0, "HSE06-D3(BJ)": 2.49, "rev-vdW-DF2": 2.32, "RPBE": 1.96, "ωB97M-V": 2.86}, {"member": "NMe₂", "note": "[Ga's share of the crystal] + 3 HNMe₂ → Ga(NMe₂)₃ + 3 HF.", "r²SCAN+rVV10": 4.43, "HSE06-D3(BJ)": 3.89, "rev-vdW-DF2": 3.59, "RPBE": 3.03, "ωB97M-V": 4.17}, {"member": "OCH₃", "note": "[Ga's share of the crystal] + 3 CH₃OH → Ga(OCH₃)₃ + 3 HF.", "r²SCAN+rVV10": 3.74, "HSE06-D3(BJ)": 3.31, "rev-vdW-DF2": 2.95, "RPBE": 2.12, "ωB97M-V": 3.55}, {"member": "acac", "note": "[Ga's share of the crystal] + 3 Hacac → Ga(acac)₃ + 3 HF. Its own record lists a doubt.", "r²SCAN+rVV10": 1.65, "HSE06-D3(BJ)": 1.37, "rev-vdW-DF2": 1.32, "RPBE": 0.98, "ωB97M-V": 1.38}, {"member": "hfac", "note": "[Ga's share of the crystal] + 3 Hhfac → Ga(hfac)₃ + 3 HF. Its own record lists a doubt.", "r²SCAN+rVV10": 1.33, "HSE06-D3(BJ)": 1.11, "rev-vdW-DF2": 1.02, "RPBE": 0.77, "ωB97M-V": 1.15}], "agreement": {"margin": 0.03, "all methods but RPBE": {"on_each_member's_sign": {"agree": 10, "disagree": 0}, "on_each_pair's_order": {"agree": 43, "disagree": 1, "too_close_to_tell": 1}}, "all methods": {"on_each_member's_sign": {"agree": 9, "disagree": 1}, "on_each_pair's_order": {"agree": 42, "disagree": 2, "too_close_to_tell": 1}}, "HSE06-D3(BJ) against r²SCAN+rVV10": {"on_each_member's_sign": {"agree": 10, "disagree": 0}, "on_each_pair's_order": {"agree": 43, "disagree": 1, "too_close_to_tell": 1}, "mean_difference": -0.492, "mean_absolute_difference_as_percent_of_the_mean_size": 15.6, "mean_absolute_difference_in_changes_between_members_as_percent_of_their_mean_size": 10.6}, "rev-vdW-DF2 against r²SCAN+rVV10": {"on_each_member's_sign": {"agree": 10, "disagree": 0}, "on_each_pair's_order": {"agree": 43, "disagree": 1, "too_close_to_tell": 1}, "mean_difference": -0.664, "mean_absolute_difference_as_percent_of_the_mean_size": 21.0, "mean_absolute_difference_in_changes_between_members_as_percent_of_their_mean_size": 12.1}, "ωB97M-V against r²SCAN+rVV10": {"on_each_member's_sign": {"agree": 10, "disagree": 0}, "on_each_pair's_order": {"agree": 44, "disagree": 0, "too_close_to_tell": 1}, "mean_difference": -0.233, "mean_absolute_difference_as_percent_of_the_mean_size": 7.4, "mean_absolute_difference_in_changes_between_members_as_percent_of_their_mean_size": 5.3}, "RPBE against r²SCAN+rVV10": {"on_each_member's_sign": {"agree": 9, "disagree": 1}, "on_each_pair's_order": {"agree": 42, "disagree": 2, "too_close_to_tell": 1}, "mean_difference": -1.37, "mean_absolute_difference_as_percent_of_the_mean_size": 43.3, "mean_absolute_difference_in_changes_between_members_as_percent_of_their_mean_size": 27.1}}}]}